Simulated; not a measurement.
{"series": "Responses to fields and strains: Hf0.5Zr0.5O2 with n Sc on cation sites and n Ta on cation sites, in a cell of 32 formula units, stress-free", "what_changes": "the number n", "about": "These values are gathered from the members' own records, and the series may have further members that aren't given here. A pair of members is compared in the methods that have both. The methods disagree on it if two put it in opposite orders, each by more than any stated margin, and it's otherwise too close to tell if one is within that margin. Signs are counted likewise. A percentage is null where the mean size is within the margin. Agreement between methods doesn't show that they're right.", "quantities": [{"quantity": "the polar phase's mean static permittivity", "methods_and_checks": ["DFT, for one domain at 0 K, from structures that the learned potential PET-MAD proposed. Each functional has its own relaxations. Against measurements, the static permittivity of stress-free cells in r²SCAN+rVV10 had errors of −31 to +145% (8 values) in HfO2 and its alloys and −11 to +27% (6 values) in ZrO2 and its alloys."], "members": [{"member": "n = 0 (Hf16Zr16O64)", "r²SCAN+rVV10": 22.9, "r²SCAN": 23.6, "PBEsol": 24.2, "LDA": 22.7, "HSE06": 22.7}, {"member": "n = 1 (Hf15Zr15ScTaO64)", "r²SCAN+rVV10": 23.1, "r²SCAN": 23.9, "PBEsol": 24.5, "LDA": 22.9, "HSE06": 22.9}, {"member": "n = 2 (Hf14Zr14Sc2Ta2O64)", "r²SCAN+rVV10": 23.3, "r²SCAN": 24.1, "PBEsol": 24.6, "LDA": 23.1, "HSE06": 23.1}, {"member": "n = 4 (Hf12Zr12Sc4Ta4O64)", "r²SCAN+rVV10": 23.6, "r²SCAN": 24.5, "PBEsol": 25.1, "LDA": 23.4, "HSE06": 23.5}], "agreement": {"margin": 0.2, "all methods": {"on_each_member's_sign": {"agree": 4, "disagree": 0}, "on_each_pair's_order": {"agree": 4, "disagree": 0, "too_close_to_tell": 2}}, "r²SCAN against r²SCAN+rVV10": {"on_each_member's_sign": {"agree": 4, "disagree": 0}, "on_each_pair's_order": {"agree": 4, "disagree": 0, "too_close_to_tell": 2}, "mean_difference": 0.8, "mean_absolute_difference_as_percent_of_the_mean_size": 3.4, "mean_absolute_difference_in_changes_between_members_as_percent_of_their_mean_size": 26.1}, "PBEsol against r²SCAN+rVV10": {"on_each_member's_sign": {"agree": 4, "disagree": 0}, "on_each_pair's_order": {"agree": 4, "disagree": 0, "too_close_to_tell": 2}, "mean_difference": 1.38, "mean_absolute_difference_as_percent_of_the_mean_size": 5.9, "mean_absolute_difference_in_changes_between_members_as_percent_of_their_mean_size": 30.4}, "LDA against r²SCAN+rVV10": {"on_each_member's_sign": {"agree": 4, "disagree": 0}, "on_each_pair's_order": {"agree": 4, "disagree": 0, "too_close_to_tell": 2}, "mean_difference": -0.2, "mean_absolute_difference_as_percent_of_the_mean_size": 0.9, "mean_absolute_difference_in_changes_between_members_as_percent_of_their_mean_size": 0.0}, "HSE06 against r²SCAN+rVV10": {"on_each_member's_sign": {"agree": 4, "disagree": 0}, "on_each_pair's_order": {"agree": 4, "disagree": 0, "too_close_to_tell": 2}, "mean_difference": -0.175, "mean_absolute_difference_as_percent_of_the_mean_size": 0.8, "mean_absolute_difference_in_changes_between_members_as_percent_of_their_mean_size": 13.0}}}, {"quantity": "the polar phase's e33, in C/m²", "methods_and_checks": ["DFT, for one domain at 0 K, from structures that the learned potential PET-MAD proposed. Each functional has its own relaxations. Signs are for an axis along the polarisation, as counted from the fluorite structure. This quantity wasn't checked against measurements in HfO2 or ZrO2."], "members": [{"member": "n = 0 (Hf16Zr16O64)", "r²SCAN+rVV10": -1.52, "r²SCAN": -1.37, "PBEsol": -1.44, "LDA": -1.61, "HSE06": -1.35}, {"member": "n = 1 (Hf15Zr15ScTaO64)", "r²SCAN+rVV10": -1.51, "r²SCAN": -1.38, "PBEsol": -1.43, "LDA": -1.6, "HSE06": -1.36}, {"member": "n = 2 (Hf14Zr14Sc2Ta2O64)", "r²SCAN+rVV10": -1.5, "r²SCAN": -1.38, "PBEsol": -1.42, "LDA": -1.58, "HSE06": -1.36}, {"member": "n = 4 (Hf12Zr12Sc4Ta4O64)", "r²SCAN+rVV10": -1.52, "r²SCAN": -1.43, "PBEsol": -1.44, "LDA": -1.58, "HSE06": -1.44}], "agreement": {"margin": 0.015, "all methods": {"on_each_member's_sign": {"agree": 4, "disagree": 0}, "on_each_pair's_order": {"agree": 0, "disagree": 2, "too_close_to_tell": 4}}, "r²SCAN against r²SCAN+rVV10": {"on_each_member's_sign": {"agree": 4, "disagree": 0}, "on_each_pair's_order": {"agree": 1, "disagree": 0, "too_close_to_tell": 5}, "mean_difference": 0.123, "mean_absolute_difference_as_percent_of_the_mean_size": 8.1, "mean_absolute_difference_in_changes_between_members_as_percent_of_their_mean_size": null}, "PBEsol against r²SCAN+rVV10": {"on_each_member's_sign": {"agree": 4, "disagree": 0}, "on_each_pair's_order": {"agree": 2, "disagree": 0, "too_close_to_tell": 4}, "mean_difference": 0.08, "mean_absolute_difference_as_percent_of_the_mean_size": 5.3, "mean_absolute_difference_in_changes_between_members_as_percent_of_their_mean_size": null}, "LDA against r²SCAN+rVV10": {"on_each_member's_sign": {"agree": 4, "disagree": 0}, "on_each_pair's_order": {"agree": 1, "disagree": 0, "too_close_to_tell": 5}, "mean_difference": -0.08, "mean_absolute_difference_as_percent_of_the_mean_size": 5.3, "mean_absolute_difference_in_changes_between_members_as_percent_of_their_mean_size": null}, "HSE06 against r²SCAN+rVV10": {"on_each_member's_sign": {"agree": 4, "disagree": 0}, "on_each_pair's_order": {"agree": 1, "disagree": 0, "too_close_to_tell": 5}, "mean_difference": 0.135, "mean_absolute_difference_as_percent_of_the_mean_size": 8.9, "mean_absolute_difference_in_changes_between_members_as_percent_of_their_mean_size": null}}}, {"quantity": "the polar phase's d33 with its plane clamped, in pm/V", "methods_and_checks": ["DFT, for one domain at 0 K, from structures that the learned potential PET-MAD proposed. Each functional has its own relaxations. Signs are for an axis along the polarisation, as counted from the fluorite structure. This quantity wasn't checked against measurements in HfO2 or ZrO2."], "members": [{"member": "n = 0 (Hf16Zr16O64)", "r²SCAN+rVV10": -3.88, "r²SCAN": -3.48, "PBEsol": -3.82, "LDA": -4.16, "HSE06": -3.32}, {"member": "n = 1 (Hf15Zr15ScTaO64)", "r²SCAN+rVV10": -3.88, "r²SCAN": -3.52, "PBEsol": -3.81, "LDA": -4.13, "HSE06": -3.37}, {"member": "n = 2 (Hf14Zr14Sc2Ta2O64)", "r²SCAN+rVV10": -3.87, "r²SCAN": -3.54, "PBEsol": -3.81, "LDA": -4.1, "HSE06": -3.4}, {"member": "n = 4 (Hf12Zr12Sc4Ta4O64)", "r²SCAN+rVV10": -3.96, "r²SCAN": -3.73, "PBEsol": -3.9, "LDA": -4.14, "HSE06": -3.65}], "agreement": {"margin": 0.05, "all methods": {"on_each_member's_sign": {"agree": 4, "disagree": 0}, "on_each_pair's_order": {"agree": 0, "disagree": 1, "too_close_to_tell": 5}}, "r²SCAN against r²SCAN+rVV10": {"on_each_member's_sign": {"agree": 4, "disagree": 0}, "on_each_pair's_order": {"agree": 3, "disagree": 0, "too_close_to_tell": 3}, "mean_difference": 0.33, "mean_absolute_difference_as_percent_of_the_mean_size": 8.5, "mean_absolute_difference_in_changes_between_members_as_percent_of_their_mean_size": null}, "PBEsol against r²SCAN+rVV10": {"on_each_member's_sign": {"agree": 4, "disagree": 0}, "on_each_pair's_order": {"agree": 3, "disagree": 0, "too_close_to_tell": 3}, "mean_difference": 0.0625, "mean_absolute_difference_as_percent_of_the_mean_size": 1.6, "mean_absolute_difference_in_changes_between_members_as_percent_of_their_mean_size": null}, "LDA against r²SCAN+rVV10": {"on_each_member's_sign": {"agree": 4, "disagree": 0}, "on_each_pair's_order": {"agree": 0, "disagree": 0, "too_close_to_tell": 6}, "mean_difference": -0.235, "mean_absolute_difference_as_percent_of_the_mean_size": 6.0, "mean_absolute_difference_in_changes_between_members_as_percent_of_their_mean_size": null}, "HSE06 against r²SCAN+rVV10": {"on_each_member's_sign": {"agree": 4, "disagree": 0}, "on_each_pair's_order": {"agree": 3, "disagree": 0, "too_close_to_tell": 3}, "mean_difference": 0.463, "mean_absolute_difference_as_percent_of_the_mean_size": 11.9, "mean_absolute_difference_in_changes_between_members_as_percent_of_their_mean_size": null}}}, {"quantity": "the tetragonal phase's mean static permittivity", "methods_and_checks": ["DFT, for one domain at 0 K, from structures that the learned potential PET-MAD proposed. Each functional has its own relaxations. Against measurements, the static permittivity of stress-free cells in r²SCAN+rVV10 had errors of −31 to +145% (8 values) in HfO2 and its alloys and −11 to +27% (6 values) in ZrO2 and its alloys."], "members": [{"member": "n = 0 (Hf16Zr16O64)", "r²SCAN+rVV10": 60.2, "r²SCAN": 77.3, "PBEsol": 63.4, "LDA": 46.2, "HSE06": 62.9}, {"member": "n = 1 (Hf15Zr15ScTaO64)", "r²SCAN+rVV10": 98.4, "r²SCAN": 82.4, "PBEsol": 92.1, "LDA": 53.9, "HSE06": 74.4}, {"member": "n = 2 (Hf14Zr14Sc2Ta2O64)", "r²SCAN+rVV10": 59.5, "r²SCAN": 70.6, "PBEsol": 64.2, "LDA": 51.9, "HSE06": 62.1}, {"member": "n = 4 (Hf12Zr12Sc4Ta4O64)", "note": "In r²SCAN, PBEsol and HSE06 the tetragonal cell has distorted with the cell's own period, and only 50 to 79% of the Hf and Zr that could have eight bonds keep them. That can halve its permittivity. The other methods are in a less distorted form.", "r²SCAN+rVV10": 53.6, "r²SCAN": 51.4, "PBEsol": 51.4, "LDA": 51.3, "HSE06": 40.9}], "agreement": {"margin": 0.5, "all methods": {"on_each_member's_sign": {"agree": 4, "disagree": 0}, "on_each_pair's_order": {"agree": 4, "disagree": 2}}, "r²SCAN against r²SCAN+rVV10": {"on_each_member's_sign": {"agree": 4, "disagree": 0}, "on_each_pair's_order": {"agree": 6, "disagree": 0}, "mean_difference": 2.5, "mean_absolute_difference_as_percent_of_the_mean_size": 17.1, "mean_absolute_difference_in_changes_between_members_as_percent_of_their_mean_size": 83.3}, "PBEsol against r²SCAN+rVV10": {"on_each_member's_sign": {"agree": 4, "disagree": 0}, "on_each_pair's_order": {"agree": 5, "disagree": 1}, "mean_difference": -0.15, "mean_absolute_difference_as_percent_of_the_mean_size": 6.0, "mean_absolute_difference_in_changes_between_members_as_percent_of_their_mean_size": 28.4}, "LDA against r²SCAN+rVV10": {"on_each_member's_sign": {"agree": 4, "disagree": 0}, "on_each_pair's_order": {"agree": 4, "disagree": 2}, "mean_difference": -17.1, "mean_absolute_difference_as_percent_of_the_mean_size": 25.2, "mean_absolute_difference_in_changes_between_members_as_percent_of_their_mean_size": 98.4}, "HSE06 against r²SCAN+rVV10": {"on_each_member's_sign": {"agree": 4, "disagree": 0}, "on_each_pair's_order": {"agree": 6, "disagree": 0}, "mean_difference": -7.85, "mean_absolute_difference_as_percent_of_the_mean_size": 15.5, "mean_absolute_difference_in_changes_between_members_as_percent_of_their_mean_size": 70.6}}}, {"quantity": "the monoclinic phase's mean static permittivity", "methods_and_checks": ["DFT, for one domain at 0 K, from structures that the learned potential PET-MAD proposed. Each functional has its own relaxations. Against measurements, the static permittivity of stress-free cells in r²SCAN+rVV10 had errors of −31 to +145% (8 values) in HfO2 and its alloys and −11 to +27% (6 values) in ZrO2 and its alloys."], "members": [{"member": "n = 0 (Hf16Zr16O64)", "r²SCAN+rVV10": 18.5, "r²SCAN": 18.8, "PBEsol": 19.4, "LDA": 18.5, "HSE06": 18.1}, {"member": "n = 1 (Hf15Zr15ScTaO64)", "r²SCAN+rVV10": 18.7, "r²SCAN": 19.0, "PBEsol": 19.6, "LDA": 18.7, "HSE06": 18.3}, {"member": "n = 2 (Hf14Zr14Sc2Ta2O64)", "r²SCAN+rVV10": 18.9, "r²SCAN": 19.3, "PBEsol": 19.8, "LDA": 18.8, "HSE06": 18.5}, {"member": "n = 4 (Hf12Zr12Sc4Ta4O64)", "r²SCAN+rVV10": 19.2, "r²SCAN": 19.6, "PBEsol": 20.2, "LDA": 19.2, "HSE06": 18.8}], "agreement": {"margin": 0.2, "all methods": {"on_each_member's_sign": {"agree": 4, "disagree": 0}, "on_each_pair's_order": {"agree": 4, "disagree": 0, "too_close_to_tell": 2}}, "r²SCAN against r²SCAN+rVV10": {"on_each_member's_sign": {"agree": 4, "disagree": 0}, "on_each_pair's_order": {"agree": 4, "disagree": 0, "too_close_to_tell": 2}, "mean_difference": 0.35, "mean_absolute_difference_as_percent_of_the_mean_size": 1.9, "mean_absolute_difference_in_changes_between_members_as_percent_of_their_mean_size": 17.4}, "PBEsol against r²SCAN+rVV10": {"on_each_member's_sign": {"agree": 4, "disagree": 0}, "on_each_pair's_order": {"agree": 4, "disagree": 0, "too_close_to_tell": 2}, "mean_difference": 0.925, "mean_absolute_difference_as_percent_of_the_mean_size": 4.9, "mean_absolute_difference_in_changes_between_members_as_percent_of_their_mean_size": 13.0}, "LDA against r²SCAN+rVV10": {"on_each_member's_sign": {"agree": 4, "disagree": 0}, "on_each_pair's_order": {"agree": 4, "disagree": 0, "too_close_to_tell": 2}, "mean_difference": -0.025, "mean_absolute_difference_as_percent_of_the_mean_size": 0.1, "mean_absolute_difference_in_changes_between_members_as_percent_of_their_mean_size": 13.0}, "HSE06 against r²SCAN+rVV10": {"on_each_member's_sign": {"agree": 4, "disagree": 0}, "on_each_pair's_order": {"agree": 4, "disagree": 0, "too_close_to_tell": 2}, "mean_difference": -0.4, "mean_absolute_difference_as_percent_of_the_mean_size": 2.1, "mean_absolute_difference_in_changes_between_members_as_percent_of_their_mean_size": 0.0}}}]}